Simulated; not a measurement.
{"formula": "AgFe2S3", "space_group": "P2_1/c", "property": "magnetic ordering temperature, exchange couplings and magnons", "method": {"name": "r²SCAN linear response, with a classical Monte Carlo", "program": "The DFT code and UppASD 6.0.2", "known_error": "On insulators it came within a fifth of the measured ordering temperature for 10 of 16 in our first test, but within a quarter for only 3 of 11 in a second, where it gave 0.5 to 5 times the measured one."}, "notes": ["The spins are turned slightly, with all the electrons free to relax, and the energy is mapped on E = −Σ J e·e over pairs of unit vectors, so a positive J favours parallel spins.", "The magnons are from linear spin-wave theory without anisotropy.", "The response is on a k-mesh of 48 points, with 252 empty bands and a smearing of 0.05 eV.", "The Curie–Weiss temperature is much rougher than an ordering temperature, and can have the wrong sign where couplings compete.", "A coupling's neighbours are the number of such pairs that an atom of its first site has, on average.", "With the same couplings, quantum spins S would have mean-field and Curie–Weiss temperatures (S + 1)/S times as large as these classical ones.", "For Cr, Mn, Fe and Ni, r²SCAN's couplings are about 1.1 to 1.7 times too strong (judging by Alaei et al., arXiv:2504.15764). Classical spins order too low, which partly hides that in the temperature.", "An element's sites are numbered as they come in the structure.", "The remaining notes are on the crystal's structure and ground state.", "r²SCAN's large moments can open a gap in a chalcogenide or pnictide of Fe, Co or Ni that is really a metal, as FeSe is, though a real gap may also be over twice as wide.", "r²SCAN can choose the wrong magnetic order, or give one to a crystal that really has none."], "structure": {"cell": {"a": 6.657, "b": 6.54, "c": 13.226, "beta": 120.6}, "sites": [["Ag", "4e", 0.1616, 0.114, 0.3299], ["Fe", "4e", 0.1771, 0.6233, 0.5045], ["Fe", "4e", 0.5037, 0.6286, 0.3326], ["S", "4e", 0.1543, 0.2275, 0.0047], ["S", "4e", 0.206, 0.7336, 0.3521], ["S", "4e", 0.4963, 0.7213, 0.6768]], "relaxed_in": "r²SCAN", "starting_structure": "a measured one from the Crystallography Open Database"}, "values": {"neel_temperature_K": 1070, "mean_field_temperature_K": 1590, "curie_weiss_temperature_K": -976, "model_keeps_the_order": true, "magnon_bandwidth_meV": 252, "fastest_magnon_speed_km_per_s": 73, "slowest_magnon_speed_km_per_s": 53, "mean_spins_with_what_they_induce_μB": {"Fe1": 3.81, "Fe2": 3.86}, "chief_couplings": [{"pair": "Fe1–Fe2", "distance_Å": 2.68, "neighbours": 1, "spins": "parallel", "J_meV": 66.9}, {"pair": "Fe1–Fe2", "distance_Å": 3.86, "neighbours": 1, "spins": "opposed", "J_meV": -88.5}, {"pair": "Fe1–Fe2", "distance_Å": 3.86, "neighbours": 1, "spins": "opposed", "J_meV": -41.6}, {"pair": "Fe1–Fe2", "distance_Å": 4.07, "neighbours": 1, "spins": "opposed", "J_meV": -62.8}, {"pair": "Fe1–Fe1", "distance_Å": 2.81, "neighbours": 1, "spins": "opposed", "J_meV": -135.0}, {"pair": "Fe2–Fe2", "distance_Å": 3.92, "neighbours": 2, "spins": "opposed", "J_meV": -53.1}]}, "ground_state": {"method": "r²SCAN", "program": "dft", "energy_above_hull_meV_per_atom": 0, "magnetic_order": "antiferromagnetic"}, "notes_on_the_results": {"notes": ["In this calculation it is an insulator.", "All of one atom's couplings add up to: Fe1 +422, Fe2 +397 meV. In such a sum each counts as positive where it favours this order. The model fades them out between 7 and 14 Å, and each sum is of the faded ones, though the chief couplings are given whole. In the model, parallel spins lie 331 meV per spin above this order, with the structure held.", "In the model this order is stable against every small turn, so no spiral, canting or other order lies lower."]}, "run_times": {"this_property": ["r²SCAN single point (24 atoms, 36 k-points, spin-polarised, light settings): 20 s on 16 vCPUs (AMD EPYC).", "r²SCAN single point with exchange couplings (24 atoms, 48 k-points, spin-polarised): 17 min on 16 vCPUs (AMD EPYC).", "UppASD, classical Heisenberg Monte Carlo temperature scan with the model's ground state and spin waves (8 spins and 774 couplings per cell, supercells of some thousands of spins): 18 s on 16 vCPUs (Intel Xeon).", "Together these used 4.6 vCPU-hours."]}}